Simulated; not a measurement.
{"formula": "Zr6AlSb2", "space_group": "P-62m", "property": "Bader charges", "method": {"name": "r²SCAN, with Bader's analysis of the density", "program": "our DFT code", "known_error": "In our tests on over 100 crystals, our DFT code's and VASP's mean charges of an element differed by 0.01 e in the median, and by about 0.3 e at most, in perchlorates, where our DFT code's match a calculation with all the electrons."}, "notes": ["Sites are numbered by element in the order of the structure's list, and are given only where an element's atoms differ by 0.05 e or more.", "A Bader charge is not an oxidation state: in a salt it's usually smaller, and in an alloy it also counts how the atoms share the space.", "Our own script averages the atoms' charges, and gives any maximum of the density on a bond between two like atoms of a non-metal or metalloid to those atoms.", "Electrons between the atoms, as in an electride, count as an atom's unless the density has a maximum there.", "The values leave out spin–orbit coupling."], "values": {"mean_charges_e": {"Zr": 0.91, "Al": -1.72, "Sb": -1.88}, "charges_of_unlike_sites_e": {"Zr1": 0.97, "Zr2": 0.86}, "mean_basin_volumes_Å3": {"Zr": 18.8, "Al": 23.6, "Sb": 32.1}}, "structure": {"cell": {"a": 7.624, "c": 3.986}, "sites": [["Zr", "3f", 0.4017, 0, 0], ["Zr", "3g", 0.7558, 0, 0.5], ["Al", "1a", 0, 0, 0], ["Sb", "2d", "1/3", "2/3", 0.5]], "relaxed_in": "r²SCAN", "starting_structure": "a calculated one from the Alexandria database"}, "ground_state": {"method": "r²SCAN", "program": "our DFT code", "energy_above_hull_meV_per_atom": 0, "magnetic_order": "none"}, "run_times": {"this_property": ["Our DFT code, r²SCAN single point with Bader charges (9 atoms, 637 k-points): 47 s on 4 vCPUs (AMD EPYC)."]}}